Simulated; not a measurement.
{"formula": "LiAsO3", "space_group": "C2/c", "property": "band gap under pressure", "method": {"name": "r²SCAN, from cells of slightly less and more volume with the shape and atoms relaxed, at 0 K", "program": "dft", "known_error": "In our tests of r²SCAN on nine mostly stiff crystals without moments, the gap's dE/d ln V was on average 1.0 eV from the measured one and its dE/dP 7 meV per GPa, though a soft crystal's error per GPa can be many times that."}, "notes": ["The remaining notes are on the crystal's structure and ground state.", "A real form can lie above another if it is made at high pressure or temperature. DFT can also misrank two forms, as r²SCAN puts rutile above anatase, and hcp Co above bcc.", "The gap in r²SCAN is typically 20 to 30% too narrow, by our tests."], "caution": "Some of these results are doubtful; see the notes after them.", "structure": {"cell": {"a": 10.147, "b": 9.326, "c": 5.224, "beta": 110.26}, "sites": [["Li", "4e", 0, 0.105, 0.25], ["Li", "4e", 0, 0.7872, 0.25], ["As", "8f", 0.2081, 0.4043, 0.2366], ["O", "8f", 0.1282, 0.2519, 0.126], ["O", "8f", 0.1195, 0.084, 0.6412], ["O", "8f", 0.1385, 0.4653, 0.4814]], "relaxed_in": "r²SCAN", "starting_structure": "a measured one from the Crystallography Open Database"}, "values": {"gap_slope_with_pressure_meV_per_GPa": 21.7, "gap_slope_with_log_volume_eV": -1.03, "least_direct_gap_slope_with_log_volume_eV": null, "hydrostatic_bulk_modulus_GPa": 47.4}, "ground_state": {"method": "r²SCAN", "program": "dft", "energy_above_hull_meV_per_atom": 27, "band_gap_eV": 4.07, "magnetic_order": "none"}, "notes_on_the_results": {"notes": ["With 2% less and more volume (steps of 0.02 in ln V), and the shape and atoms relaxed, the pressure changes by +1.04 and −0.86 GPa, which is a bulk modulus of 47.4 GPa. Each 1% of volume changes a by 0.43%, b by 0.52% and c by 0.21%, and the angles too.", "The r²SCAN gap changes by +21 meV when squeezed and by −20 meV when stretched, so dE/d ln V is −1.03 eV and dE/dP is 21.7 meV per GPa.", "The least direct gap changes by +27 meV when squeezed and by −45 meV when stretched. Those make no single slope. The squeezed side alone gives a dE/d ln V of −1.33 eV and the stretched side −2.26, and neither counts as a result.", "The remaining notes are on the crystal's structure and ground state.", "The crystal lies 27 meV per atom above another structure of this formula, a measured one (COD 1529820) in space group R-3."]}, "run_times": {"this_property": ["r²SCAN relaxation in a fixed cell, 9 runs (20 atoms, 168 k-points): from 12 s (4 steps) to 35 s (6 steps) on 16 vCPUs, summing to 3.2 min.", "r²SCAN single point with band energies, 3 runs (20 atoms): from 6 s (40 k-points, bands at 64 k-points) to 7 s (40 k-points, bands at 60 k-points) on 16 vCPUs (AMD EPYC), summing to 20 s.", "Together these used 57 vCPU-minutes."]}}